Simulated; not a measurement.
{"formula": "PtAl2", "space_group": "Fm-3m", "property": "vacancy", "of": {"defect": "Pt vacancy", "charge": 0}, "method": {"name": "r²SCAN supercell, relaxed in a fixed cell", "program": "dft", "known_error": "In 25 pure metals the vacancy's energy was 0.3 eV from the measured one on average and up to 1.1 eV off; no alloy or metallic compound was checked, and of magnetic compounds only two oxides, whose O vacancies were 0.3 and 0.9 eV too high."}, "notes": ["It is in a supercell of 48 atoms that repeats every 10.2 Å.", "In the compound the chemical potential of Pt is at most its element's, and wherever it is lower, the vacancy costs less by as much.", "The values leave out spin–orbit coupling."], "values": {"formation_energy_with_its_atom_put_in_its_element_eV": 3.97, "the_same_with_no_atom_moved_eV": 4.08, "element_as": "fcc Pt (space group Fm-3m)", "change_of_net_moment_muB": 0.0}, "structure": {"cell": {"a": 5.904}, "sites": [["Pt", "4a", 0, 0, 0], ["Al", "8c", 0.25, 0.25, 0.25]], "relaxed_in": "r²SCAN", "starting_structure": "a measured one from the Crystallography Open Database"}, "ground_state": {"method": "r²SCAN", "program": "dft", "energy_above_hull_meV_per_atom": 0, "magnetic_order": "none"}, "notes_on_the_results": {"notes": ["Relaxing moves the nearest atoms: 8 Al by 0.01 Å outwards on average.", "A learned potential (PET-OMat) gave DFT its first guess, and found no other low minimum by pushing the atoms around this vacancy."]}, "run_times": {"this_property": ["The learned potential PET-OMat, relaxations of a supercell with a vacancy (47 atoms, 1 defect position): 24 s on 16 vCPUs (Intel Xeon).", "r²SCAN relaxation in a fixed cell, 2 runs (3×3×3 k-mesh): 23 s (48 atoms, 3 steps) and 52 s (47 atoms, 4 steps) on 16 vCPUs.", "r²SCAN single point, 3 runs (47 atoms): from 25 s (6×6×6 k-mesh) to 49 s (3×3×3 k-mesh, spin-polarised) on 16 vCPUs, summing to 1.7 min.", "r²SCAN single point, 3 runs: from 2 s (3 atoms, 432 k-points) to 18 s (47 atoms, 3×3×3 k-mesh) on 4 vCPUs (AMD EPYC), summing to 23 s.", "Together these used 55 vCPU-minutes.", "Its runs, timed or not, include those on the perfect crystal, but not any shared ones behind its element's energy."]}}